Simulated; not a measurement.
{"formula": "MgZn2S3", "space_group": "Cmc2_1", "property": "shifts of the vibrations at Γ with pressure", "method": {"name": "harmonic modes at Γ, from force constants by perturbation theory in r²SCAN, in cells with 2% less and more volume, with the shape and atoms relaxed", "program": "The DFT code, with our own scripts for the modes and their slopes", "known_error": "In our tests on 14 insulators without moments, half of 62 measured slopes, all under 10 cm⁻¹ per GPa, were met within 0.4, and nine in ten within 1.1."}, "notes": ["A Grüneisen parameter is −d ln ν/d ln V, and a slope is that times the frequency over the bulk modulus, both at zero pressure and 0 K.", "In our tests, two codes' Grüneisen parameters differed by up to 0.15 for lines above 170 cm⁻¹, and mostly by up to 0.4 for those from 90 to 150, and none under 90 was compared. For a line near 90 cm⁻¹ that pressure softens fast, they were −5.9 and −4.4.", "Polar modes are taken at their transverse frequencies.", "The remaining notes are on the crystal's structure and ground state.", "The gap in r²SCAN is typically 20 to 30% too narrow, by our tests."], "structure": {"cell": {"a": 11.644, "b": 6.723, "c": 6.317}, "sites": [["Mg", "4a", 0, 0.1704, 0], ["Zn", "8b", 0.1686, 0.3349, 0.4986], ["S", "4a", 0, 0.1779, 0.6125], ["S", "8b", 0.1726, 0.3394, 0.1278]], "relaxed_in": "r²SCAN", "starting_structure": "a calculated one from the Alexandria database"}, "values": {"highest_mode_slope_cm-1_per_GPa": 8.7, "highest_mode_gruneisen_parameter": 1.75, "least_gruneisen_parameter_of_modes_from_50_cm-1": -1.3, "modes": [{"frequency_cm-1": 75, "symmetry": "A2", "allowed_in": "Raman", "gruneisen_parameter": -1.3, "slope_cm-1_per_GPa": -1.4, "kinetic_energy_and_motion": "Zn 63%, S 30%"}, {"frequency_cm-1": 76, "symmetry": "A1", "allowed_in": "Raman and infrared", "gruneisen_parameter": -1.1, "slope_cm-1_per_GPa": -1.2, "kinetic_energy_and_motion": "Zn 64%, S 29%"}, {"frequency_cm-1": 107, "symmetry": "A2", "allowed_in": "Raman", "gruneisen_parameter": 0.1, "slope_cm-1_per_GPa": 0.2, "kinetic_energy_and_motion": "Zn 86%"}, {"frequency_cm-1": 108, "symmetry": "B1", "allowed_in": "Raman and infrared", "gruneisen_parameter": 0.1, "slope_cm-1_per_GPa": 0.2, "kinetic_energy_and_motion": "Zn 85%"}, {"frequency_cm-1": 118, "symmetry": "B2", "allowed_in": "Raman and infrared", "gruneisen_parameter": -0.1, "slope_cm-1_per_GPa": -0.1, "kinetic_energy_and_motion": "Zn 72%, S 20%"}, {"frequency_cm-1": 121, "symmetry": "A2", "allowed_in": "Raman", "gruneisen_parameter": -0.1, "slope_cm-1_per_GPa": -0.2, "kinetic_energy_and_motion": "Zn 59%, S 26%"}, {"frequency_cm-1": 126, "symmetry": "A1", "allowed_in": "Raman and infrared", "gruneisen_parameter": -0.1, "slope_cm-1_per_GPa": -0.1, "kinetic_energy_and_motion": "Zn 59%, S 23%, Mg 18%"}, {"frequency_cm-1": 131, "symmetry": "B2", "allowed_in": "Raman and infrared", "gruneisen_parameter": -0.1, "slope_cm-1_per_GPa": -0.3, "kinetic_energy_and_motion": "Zn 47%, S 29%, Mg 24%"}, {"frequency_cm-1": 133, "symmetry": "B1", "allowed_in": "Raman and infrared", "gruneisen_parameter": 0.1, "slope_cm-1_per_GPa": 0.2, "kinetic_energy_and_motion": "Zn 73%, S 16%"}, {"frequency_cm-1": 140, "symmetry": "A1", "allowed_in": "Raman and infrared", "gruneisen_parameter": -0.2, "slope_cm-1_per_GPa": -0.4, "kinetic_energy_and_motion": "Zn 40%, S 31%, Mg 29%"}, {"frequency_cm-1": 199, "symmetry": "B2", "allowed_in": "Raman and infrared", "gruneisen_parameter": 1.01, "slope_cm-1_per_GPa": 2.8, "kinetic_energy_and_motion": "Zn 61%, S 23%, Mg 16%"}, {"frequency_cm-1": 204, "symmetry": "A2", "allowed_in": "Raman", "gruneisen_parameter": 1.03, "slope_cm-1_per_GPa": 3.0, "kinetic_energy_and_motion": "Zn 53%, S 25%, Mg 22%"}, {"frequency_cm-1": 205, "symmetry": "B1", "allowed_in": "Raman and infrared", "gruneisen_parameter": 1.05, "slope_cm-1_per_GPa": 3.0, "kinetic_energy_and_motion": "Zn 54%, S 24%, Mg 22%"}, {"frequency_cm-1": 209, "symmetry": "A1", "allowed_in": "Raman and infrared", "gruneisen_parameter": 1.07, "slope_cm-1_per_GPa": 3.1, "kinetic_energy_and_motion": "Zn 38%, S 34%, Mg 28%"}, {"frequency_cm-1": 232, "symmetry": "B2", "allowed_in": "Raman and infrared", "gruneisen_parameter": 0.81, "slope_cm-1_per_GPa": 2.6, "kinetic_energy_and_motion": "S 34%, Mg 33%, Zn 32%"}, {"frequency_cm-1": 274, "symmetry": "B2", "allowed_in": "Raman and infrared", "gruneisen_parameter": 1.35, "slope_cm-1_per_GPa": 5.2, "kinetic_energy_and_motion": "S 88%"}, {"frequency_cm-1": 278, "symmetry": "A1", "allowed_in": "Raman and infrared", "gruneisen_parameter": 1.37, "slope_cm-1_per_GPa": 5.3, "kinetic_energy_and_motion": "S 89%"}, {"frequency_cm-1": 280, "symmetry": "A1", "allowed_in": "Raman and infrared", "gruneisen_parameter": 1.81, "slope_cm-1_per_GPa": 7.1, "kinetic_energy_and_motion": "S 72%, Zn 23%; stretches Zn–S"}, {"frequency_cm-1": 286, "symmetry": "B1", "allowed_in": "Raman and infrared", "gruneisen_parameter": 1.59, "slope_cm-1_per_GPa": 6.4, "kinetic_energy_and_motion": "S 79%, Zn 16%; stretches Zn–S"}, {"frequency_cm-1": 288, "symmetry": "A2", "allowed_in": "Raman", "gruneisen_parameter": 1.74, "slope_cm-1_per_GPa": 7.0, "kinetic_energy_and_motion": "S 79%, Zn 17%; stretches Zn–S"}, {"frequency_cm-1": 292, "symmetry": "B2", "allowed_in": "Raman and infrared", "gruneisen_parameter": 1.58, "slope_cm-1_per_GPa": 6.5, "kinetic_energy_and_motion": "S 73%, Zn 20%; stretches Zn–S"}, {"frequency_cm-1": 300, "symmetry": "A2", "allowed_in": "Raman", "gruneisen_parameter": 1.59, "slope_cm-1_per_GPa": 6.7, "kinetic_energy_and_motion": "S 88%; stretches Zn–S"}, {"frequency_cm-1": 305, "symmetry": "A1", "allowed_in": "Raman and infrared", "gruneisen_parameter": 1.57, "slope_cm-1_per_GPa": 6.7, "kinetic_energy_and_motion": "S 71%, Mg 17%; stretches Zn–S"}, {"frequency_cm-1": 309, "symmetry": "B1", "allowed_in": "Raman and infrared", "gruneisen_parameter": 1.36, "slope_cm-1_per_GPa": 5.9, "kinetic_energy_and_motion": "S 86%; stretches Zn–S"}, {"frequency_cm-1": 316, "symmetry": "A2", "allowed_in": "Raman", "gruneisen_parameter": 1.52, "slope_cm-1_per_GPa": 6.7, "kinetic_energy_and_motion": "S 90%; stretches Zn–S"}, {"frequency_cm-1": 317, "symmetry": "B1", "allowed_in": "Raman and infrared", "gruneisen_parameter": 1.63, "slope_cm-1_per_GPa": 7.2, "kinetic_energy_and_motion": "S 85%; stretches Zn–S"}, {"frequency_cm-1": 325, "symmetry": "B2", "allowed_in": "Raman and infrared", "gruneisen_parameter": 1.42, "slope_cm-1_per_GPa": 6.5, "kinetic_energy_and_motion": "S 91%; stretches Zn–S"}, {"frequency_cm-1": 338, "symmetry": "A1", "allowed_in": "Raman and infrared", "gruneisen_parameter": 1.78, "slope_cm-1_per_GPa": 8.4, "kinetic_energy_and_motion": "S 53%, Mg 47%; stretches Mg–S"}, {"frequency_cm-1": 342, "symmetry": "B2", "allowed_in": "Raman and infrared", "gruneisen_parameter": 1.69, "slope_cm-1_per_GPa": 8.1, "kinetic_energy_and_motion": "S 54%, Mg 45%; stretches Mg–S"}, {"frequency_cm-1": 348, "symmetry": "B2", "allowed_in": "Raman and infrared", "gruneisen_parameter": 1.76, "slope_cm-1_per_GPa": 8.6, "kinetic_energy_and_motion": "Mg 51%, S 49%; stretches Mg–S"}, {"frequency_cm-1": 348, "symmetry": "A2", "allowed_in": "Raman", "gruneisen_parameter": 1.74, "slope_cm-1_per_GPa": 8.5, "kinetic_energy_and_motion": "Mg 51%, S 48%; stretches Mg–S"}, {"frequency_cm-1": 349, "symmetry": "A1", "allowed_in": "Raman and infrared", "gruneisen_parameter": 1.78, "slope_cm-1_per_GPa": 8.7, "kinetic_energy_and_motion": "S 60%, Mg 39%; stretches Mg–S"}, {"frequency_cm-1": 353, "symmetry": "B1", "allowed_in": "Raman and infrared", "gruneisen_parameter": 1.75, "slope_cm-1_per_GPa": 8.7, "kinetic_energy_and_motion": "S 57%, Mg 42%; stretches Mg–S"}], "bulk_modulus_GPa": 71, "percent_change_of_axes_for_1_percent_of_volume": {"a": 0.35, "b": 0.33, "c": 0.32}}, "ground_state": {"method": "r²SCAN", "program": "dft", "energy_above_hull_meV_per_atom": 17, "magnetic_order": "none"}, "notes_on_the_results": {"notes": ["A separate calculation of its harmonic spectrum, by frozen waves, found no imaginary mode at its own wavevectors."]}, "run_times": {"this_property": ["r²SCAN relaxation in a fixed cell, 6 runs (12 atoms, 144 k-points): from 8 s (1 step) to 18 s (4 steps) on 16 vCPUs (AMD EPYC), summing to 80 s.", "r²SCAN DFPT Γ-point phonons with their ground state, 3 runs (12 atoms, 36 k-points): 20 to 52 s each on 16 vCPUs, summing to 1.7 min.", "Together these used 48 vCPU-minutes."]}}